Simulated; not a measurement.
{"formula": "K3GdAs2S8", "space_group": "C2/c", "property": "phonon spectrum", "method": {"name": "harmonic phonons by finite displacements in r²SCAN+rVV10", "program": "The DFT code for the forces and phonopy 4.13 for the interpolation, with our own scripts for the force constants and sums", "known_error": "In our tests of r²SCAN on magnetic insulators, mostly with a U, the highest optical frequency at Γ, without any longitudinal shift, was typically 1% from the measured one and at worst 35% (17 crystals), and the entropy, which lacks the spins' part, up to 22% too low (4)."}, "notes": ["The force constants are from frozen waves at 6 distinct wavevectors, on a superlattice that is at least 17 Å across.", "The LO–TO splitting is from Born charges and ε∞ found by perturbation theory with PBEsol, on the crystal as relaxed in PBEsol, so the longitudinal modes and the highest frequency are less sure than the rest.", "The optical frequencies at Γ are without the shift of the longitudinal modes.", "The sums over the modes are given whether or not the crystal survives to each temperature, and leave out anharmonicity, thermal expansion and the spins' part.", "An instability between the calculated wavevectors could be missed, as could a weak one to a uniform strain.", "The Debye temperature is that of a Debye spectrum with the same mean frequency, and can lie far from the usual one, which rests on the sound waves.", "The dispersion's lines are in the reciprocal axes of the conventional cell, and run from Γ up to the wave that doubles the primitive cell. A point with * is interpolated, which is least sure for the lowest branches, and can make a real mode imaginary. At ζ = 0 the longitudinal modes have their shift for that direction.", "Wavevectors q are in the reciprocal axes of the conventional cell. After ≡ comes the shortest equivalent one.", "The remaining notes are on the crystal's structure and ground state.", "The gap in r²SCAN+rVV10 is typically 20 to 30% too narrow, by our tests.", "r²SCAN+rVV10 can choose the wrong magnetic order, or give one to a crystal that really has none."], "caution": "The crystal's structure or ground state is in some doubt; see the notes after the results.", "structure": {"cell": {"a": 10.342, "b": 18.553, "c": 8.749, "beta": 116.55}, "sites": [["K", "4a", 0, 0, 0], ["K", "4e", 0, 0.2359, 0.25], ["K", "4e", 0, 0.4947, 0.25], ["Gd", "4e", 0, 0.7435, 0.25], ["As", "8f", 0.2192, 0.3782, 0.1032], ["S", "8f", 0.0122, 0.3568, 0.5186], ["S", "8f", 0.1817, 0.1758, 0.65], ["S", "8f", 0.2002, 0.172, 0.0627], ["S", "8f", 0.246, 0.0084, 0.8728]], "relaxed_in": "r²SCAN+rVV10", "starting_structure": "a measured one from the Crystallography Open Database"}, "values": {"has_imaginary_modes": false, "highest_frequency_cm-1": 469, "optical_frequencies_at_gamma_cm-1": [23, 36, 45, 49, 55, 56, 58, 58, 64, 66, 69, 72, 74, 78, 79, 80, 80, 81, 91, 96, 100, 100, 107, 107, 108, 114, 114, 117, 119, 125, 126, 128, 135, 136, 140, 140, 140, 141, 148, 149, 155, 160, 169, 171, 172, 185, 186, 188, 190, 202, 202, 203, 204, 212, 218, 223, 228, 228, 231, 233, 240, 249, 257, 259, 267, 384, 386, 387, 388, 402, 403, 406, 407, 411, 419, 420, 420, 442, 447, 449, 456], "highest_longitudinal_frequency_at_gamma_cm-1": 467, "frequencies_at_zone_boundary_cm-1": {"q = (1, 0, 0) ≡ (0, 1, 0)": [16, 22, 27, 28, 41, 41, 42, 49, 56, 58, 59, 63, 69, 73, 74, 78, 78, 78, 82, 83, 84, 92, 95, 100, 101, 102, 108, 115, 116, 117, 119, 119, 120, 121, 128, 130, 132, 138, 139, 139, 146, 146, 155, 165, 165, 167, 172, 176, 182, 188, 191, 192, 192, 202, 204, 207, 214, 219, 222, 226, 228, 230, 236, 242, 249, 258, 266, 266, 383, 387, 387, 389, 402, 404, 406, 408, 413, 419, 420, 420, 440, 447, 456, 469], "q = (1/2, 1/2, 0)": [24, 30, 31, 36, 38, 39, 42, 49, 54, 58, 62, 66, 68, 72, 75, 76, 80, 82, 85, 86, 88, 91, 97, 98, 102, 104, 106, 112, 115, 116, 116, 117, 122, 124, 125, 127, 132, 138, 141, 142, 146, 150, 156, 161, 162, 166, 168, 176, 177, 189, 189, 190, 194, 199, 210, 210, 219, 222, 224, 225, 229, 231, 231, 237, 254, 256, 263, 267, 385, 386, 388, 388, 402, 402, 408, 408, 416, 416, 421, 423, 445, 450, 451, 456], "q = (0, 0, 1/2)": [27, 27, 34, 34, 37, 37, 46, 46, 58, 58, 64, 64, 68, 68, 70, 70, 82, 82, 85, 85, 94, 94, 97, 97, 101, 101, 110, 110, 112, 112, 118, 118, 127, 127, 130, 130, 136, 136, 144, 144, 146, 146, 156, 156, 160, 160, 172, 172, 184, 184, 189, 189, 200, 200, 210, 210, 220, 220, 224, 224, 227, 227, 233, 233, 259, 259, 263, 263, 385, 385, 388, 388, 401, 401, 408, 408, 415, 415, 429, 429, 446, 446, 450, 450], "q = (1/2, 1/2, 1/2)": [28, 30, 31, 32, 38, 42, 45, 47, 53, 56, 62, 65, 68, 69, 69, 73, 79, 81, 85, 86, 87, 89, 96, 96, 100, 103, 108, 110, 114, 114, 120, 125, 126, 128, 130, 133, 135, 135, 135, 142, 144, 145, 158, 160, 162, 165, 169, 173, 185, 185, 188, 192, 196, 203, 204, 205, 213, 218, 222, 228, 228, 230, 234, 239, 254, 256, 264, 265, 384, 387, 388, 388, 402, 403, 405, 408, 413, 416, 424, 429, 444, 444, 453, 455], "q = (1, 0, 1/2) ≡ (0, 1, 1/2)": [30, 30, 34, 34, 42, 42, 48, 48, 56, 56, 62, 62, 68, 68, 76, 76, 78, 78, 86, 86, 94, 94, 97, 97, 106, 106, 109, 109, 110, 110, 121, 121, 126, 126, 129, 129, 131, 131, 139, 139, 144, 144, 161, 161, 166, 166, 171, 171, 183, 183, 189, 189, 196, 196, 211, 211, 220, 220, 224, 224, 229, 229, 233, 233, 259, 259, 263, 263, 385, 385, 388, 388, 402, 402, 408, 408, 416, 416, 423, 423, 444, 444, 456, 456]}, "dispersion_cm-1": {"(ζ, 0, 0)": {"ζ = 0": [0, 0, 0, 23, 36, 45, 49, 55, 56, 58, 58, 64, 67, 69, 72, 75, 78, 79, 80, 80, 81, 91, 96, 100, 105, 107, 107, 108, 114, 117, 119, 123, 125, 126, 132, 135, 137, 140, 140, 140, 141, 149, 150, 155, 160, 169, 171, 172, 185, 186, 188, 190, 202, 203, 204, 212, 218, 218, 223, 228, 228, 233, 236, 240, 249, 257, 260, 267, 384, 387, 387, 388, 402, 403, 407, 411, 418, 419, 420, 424, 442, 448, 449, 456], "ζ = 1/2*": [24, 30, 30, 36, 38, 41, 44, 46, 55, 57, 63, 64, 67, 72, 75, 76, 80, 82, 86, 86, 88, 90, 96, 100, 100, 106, 107, 111, 116, 116, 117, 118, 122, 122, 125, 127, 132, 136, 142, 143, 146, 149, 157, 159, 163, 165, 169, 177, 177, 188, 190, 190, 197, 198, 209, 212, 218, 223, 225, 225, 228, 231, 231, 237, 255, 256, 263, 267, 385, 385, 388, 388, 402, 402, 408, 409, 414, 418, 421, 425, 445, 445, 454, 456], "ζ = 1": [16, 22, 27, 28, 41, 41, 42, 49, 56, 58, 59, 63, 69, 73, 74, 78, 78, 78, 82, 83, 84, 92, 95, 100, 101, 102, 108, 115, 116, 117, 119, 119, 120, 121, 128, 130, 132, 138, 139, 139, 146, 146, 155, 165, 165, 167, 172, 176, 182, 188, 191, 192, 192, 202, 204, 207, 214, 219, 222, 226, 228, 230, 236, 242, 249, 258, 266, 266, 383, 387, 387, 389, 402, 404, 406, 408, 413, 419, 420, 420, 440, 447, 456, 469]}, "(0, ζ, 0)": {"ζ = 0": [0, 0, 0, 23, 45, 45, 49, 55, 56, 58, 58, 64, 66, 69, 73, 74, 78, 79, 80, 81, 87, 91, 99, 100, 103, 107, 108, 108, 114, 114, 117, 119, 125, 126, 128, 135, 136, 140, 140, 141, 143, 149, 149, 155, 160, 169, 171, 175, 185, 186, 188, 190, 202, 203, 204, 208, 212, 218, 223, 228, 228, 231, 233, 242, 249, 259, 264, 267, 384, 386, 387, 388, 402, 403, 406, 407, 411, 420, 420, 420, 442, 447, 456, 467], "ζ = 1/2*": [14, 15, 23, 26, 39, 42, 43, 53, 57, 58, 59, 65, 68, 72, 74, 75, 77, 80, 80, 82, 86, 91, 99, 100, 102, 102, 106, 112, 115, 116, 118, 119, 122, 126, 129, 132, 134, 137, 138, 141, 143, 148, 152, 162, 163, 167, 171, 175, 183, 187, 190, 190, 197, 203, 206, 206, 213, 219, 222, 227, 229, 230, 235, 242, 249, 258, 265, 267, 384, 387, 387, 389, 402, 404, 406, 408, 412, 419, 420, 420, 441, 447, 456, 468], "ζ = 1": [16, 22, 27, 28, 41, 41, 42, 49, 56, 58, 59, 63, 69, 73, 74, 78, 78, 78, 82, 83, 84, 92, 95, 100, 101, 102, 108, 115, 116, 117, 119, 119, 120, 121, 128, 130, 132, 138, 139, 139, 146, 146, 155, 165, 165, 167, 172, 176, 182, 188, 191, 192, 192, 202, 204, 207, 214, 219, 222, 226, 228, 230, 236, 242, 249, 258, 266, 266, 383, 387, 387, 389, 402, 404, 406, 408, 413, 419, 420, 420, 440, 447, 456, 469]}, "(0, 0, ζ)": {"ζ = 0": [0, 0, 0, 24, 36, 45, 49, 55, 56, 58, 58, 64, 67, 69, 72, 75, 78, 79, 80, 80, 81, 91, 96, 100, 101, 107, 107, 108, 114, 117, 119, 123, 125, 126, 133, 135, 136, 140, 140, 141, 144, 149, 151, 155, 160, 169, 171, 172, 185, 186, 188, 190, 202, 202, 204, 211, 212, 218, 223, 228, 228, 233, 236, 240, 249, 257, 263, 267, 384, 387, 387, 388, 402, 403, 407, 411, 412, 419, 420, 432, 442, 447, 449, 456], "ζ = 1/4*": [17, 20, 26, 34, 38, 45, 46, 47, 54, 58, 60, 62, 68, 70, 72, 75, 76, 80, 81, 84, 86, 92, 99, 100, 101, 104, 105, 109, 113, 114, 121, 123, 125, 127, 129, 135, 135, 138, 139, 143, 144, 149, 155, 159, 161, 163, 167, 174, 183, 186, 188, 190, 200, 201, 207, 211, 216, 219, 223, 227, 228, 233, 234, 234, 254, 259, 262, 266, 385, 386, 387, 389, 402, 402, 407, 410, 413, 417, 424, 432, 443, 447, 449, 454], "ζ = 1/2": [27, 27, 34, 34, 37, 37, 46, 46, 58, 58, 64, 64, 68, 68, 70, 70, 82, 82, 85, 85, 94, 94, 97, 97, 101, 101, 110, 110, 112, 112, 118, 118, 127, 127, 130, 130, 136, 136, 144, 144, 146, 146, 156, 156, 160, 160, 172, 172, 184, 184, 189, 189, 200, 200, 210, 210, 220, 220, 224, 224, 227, 227, 233, 233, 259, 259, 263, 263, 385, 385, 388, 388, 401, 401, 408, 408, 415, 415, 429, 429, 446, 446, 450, 450]}}, "density_of_states": {"bin_width_cm-1": 25, "percent_of_modes": [1, 8, 9, 11, 11, 11, 7, 7, 7, 6, 5, 0, 0, 0, 0, 5, 9, 3, 2]}, "mean_frequency_cm-1": 188, "mean_frequency_by_element_cm-1": {"K": 100, "Gd": 100, "As": 227, "S": 223}, "debye_temperature_of_the_mean_frequency_K": 361, "widest_gap_cm-1": 115, "branch_groups": [{"branches": 64, "range_cm-1": [0, 242], "kinetic_energy_percent": {"S": 51, "K": 28, "As": 12}}, {"branches": 4, "range_cm-1": [249, 268], "kinetic_energy_percent": {"S": 89}}, {"branches": 4, "range_cm-1": [383, 389], "kinetic_energy_percent": {"S": 98}}, {"branches": 8, "range_cm-1": [401, 433], "kinetic_energy_percent": {"S": 66, "As": 34}}, {"branches": 4, "range_cm-1": [440, 469], "kinetic_energy_percent": {"S": 64, "As": 36}}], "zero_point_energy_meV_per_atom": 35.0, "vibrational_free_energy_meV_per_atom": {"50 K": 34, "100 K": 29, "200 K": 8, "298 K": -23, "600 K": -160, "1000 K": -401}, "vibrational_entropy_J_per_K_mol_atoms": {"50 K": 5.4, "100 K": 13.4, "200 K": 26.0, "298 K": 34.7, "600 K": 51.3, "1000 K": 63.9}, "isochoric_heat_capacity_J_per_K_mol_atoms": {"50 K": 8.3, "100 K": 15.0, "200 K": 20.8, "298 K": 22.8, "600 K": 24.4, "1000 K": 24.7}, "isochoric_specific_heat_at_298_K_J_per_g_K": 0.468, "mean_on_site_force_constant_N_per_m": {"K": 28, "Gd": 124, "As": 333, "S": 122}, "rms_displacement_along_one_axis_at_298_K_Å": {"K": 0.222, "Gd": 0.119, "As": 0.125, "S": 0.148}, "rms_displacement_along_one_axis_at_0_K_Å": {"K": 0.076, "Gd": 0.039, "As": 0.044, "S": 0.061}, "rms_displacement_by_axis_at_298_K_Å": {"K": {"a": 0.176, "b": 0.304, "c": 0.151}, "Gd": {"a": 0.119, "b": 0.124, "c": 0.12}, "As": {"a": 0.126, "b": 0.126, "c": 0.134}, "S": {"a": 0.147, "b": 0.155, "c": 0.146}}}, "ground_state": {"method": "r²SCAN+rVV10", "program": "dft", "energy_above_hull_meV_per_atom": 0, "magnetic_order": "ferromagnetic", "kind_of_order_is_decided_in_this_method": false}, "notes_on_the_results": {"notes": ["The zone's boundary is listed only where a wave doubles the cell. The softest mode there has 47% of its kinetic energy on S, 22% on Gd, 19% on As and 11% on K.", "The forces are those of its calculated ferromagnetic order at 0 K.", "The remaining notes are on the crystal's structure and ground state.", "The magnetic order is undecided, since the lowest states are too close to rank with confidence."]}, "run_times": {"this_property": ["r²SCAN+rVV10 single point, 202 runs (spin-polarised): from 26 s (28 atoms, 32 k-points) to 2.5 min (56 atoms, 16 k-points) on 16 vCPUs (AMD EPYC), summing to 4.6 h.", "PBEsol single point (28 atoms, 16 k-points, spin-polarised): 31 s on 4 vCPUs (AMD EPYC).", "PBEsol single point (28 atoms, 48 k-points, spin-polarised): 23 s on 16 vCPUs (AMD EPYC).", "PBEsol relaxation (28 atoms, 16 k-points, spin-polarised, 7 steps): 29 s on 16 vCPUs (AMD EPYC).", "PBEsol single point with band energies, 2 runs (28 atoms, 48 k-points, spin-polarised): 32 s (bands at 10 k-points) and 59 s (bands at 44 k-points) on 16 vCPUs (AMD EPYC).", "PBEsol DFPT permittivity and Born charges with their ground state (28 atoms, 3×3×3 k-mesh, further k-points of its own for the field's response, spin-polarised): 2.8 min on 16 vCPUs (AMD EPYC).", "phonopy, phonon spectrum and thermal properties from given force constants (28 atoms): 11 s on 4 vCPUs (AMD EPYC).", "phonopy, phonon density of states from given force constants (28 atoms): 4 s on 4 vCPUs (AMD EPYC).", "phonopy, phonon dispersion from given force constants (28 atoms): 2 s on 4 vCPUs (AMD EPYC).", "Together these used 76 vCPU-hours."]}}